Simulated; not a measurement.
{"what": "Modifying a surface, as before an etch: OH replaced by Br, on hydroxylated α-Al₂O₃(0001), with 15.3 bridging OH per nm²", "coverage": "14 exchanges in the cell, which is 10.2 per nm², or 2 for each (1×1) cell of the unreconstructed face", "series": "The coverage changes, through 1, 7 and 14 in the cell.", "method": "Plane-wave PAW DFT in our DFT code, with a smooth cutoff centred on 570 eV, a Γ-centred 2×2 mesh, a dipole correction, and Gaussian smearing of 0.02 eV, extrapolated to zero. Slabs and gases were relaxed in r²SCAN+rVV10. RPBE, rev-vdW-DF2 and HSE06 are single points on the r²SCAN+rVV10 structures and lattice, and of those only rev-vdW-DF2 has dispersion. The cell keeps the untreated lattice, so a modified layer can be strained. Energies have no zero-point, thermal or spin–orbit terms, and none is a barrier. Each slab's energy had a search for lower electronic states, spin-polarised ones included (a lighter one in HSE06). Each gas is the lowest of a few shapes, in each functional's own lowest spin, which needn't be the measured ground state.", "starting_surface": "Al₄₉H₂₁O₈₄, over 137.0 Å². The slab was cut from the bulk crystal, with 4 Al–O₃–Al layers, of which the lowest is held. Each outer Al was replaced by three H. Its back is bare and relaxed.", "search": "Basin hopping with short anneals, on the learned potentials PET-MAD-XS and PET-MAD-S (1.6), which have no spin, tried 61,641 structures, with the added atoms on the surface, in its bonds and beneath it. From the lowest, 200 more were tried on another learned potential. The lowest structures at a neighbouring coverage (after a further search) and with other added elements were also tried here, first on a learned potential. The structure shown was missed by this coverage's own search, and made from the lowest with another element in the added one's place. The surface's own atoms could move, but none was added or lost beyond the exchange, which fixes only the net composition. A structure didn't count if a molecule had come off (but for a hydride that hydrogen bonds hold), if two like added atoms had bonded, if one lay among the held atoms, or if it stood over 6 Å above the starting top. DFT calculated 21 of them and relaxed 9, with PET-MAD-S choosing the optimiser's steps. The lowest in this cell needn't be the real surface's form, nor one that it can reach.", "known_errors": "This surface's values haven't been checked against measurements. On elemental metals, r²SCAN+rVV10 overbound 14 measured adatoms by a mean 12% of their bonds (0.41 eV), and RPBE erred by 5%. Against nine measured enthalpies of reactions among main-group gases, the bare electronic energies were off by a mean 2% (0.16 eV) in r²SCAN+rVV10, 8% in RPBE, 5% in rev-vdW-DF2 and 2% in HSE06. Against four of tungsten's fluorides, which also lack spin–orbit coupling, r²SCAN+rVV10 overbound by a mean 7% (0.9 eV). Removal energies haven't been checked against measurements, and aren't etch rates. They can jump by several eV between coverages, with how well the hole heals. Of about 1,600 whose remaining atoms another calculation also reached, a fifth were over 10% lower with the rest in its lowest known form. RPBE's removal energies can be far below the others'. In one test each on Si, TiN and HfO₂, relaxing the slabs in RPBE at its own volume raised them by 1, 5 and 19% (up to 0.65 eV), which closed under a fifth of that difference. A second search, twice as hard and from another seed, ended over 0.05 eV a cell above or below the first in 3 of 78 plain overlayers, and in 33 of 76 rebuilt layers. Those 33 differed by a median 3% of the mean reaction energy (0.04 eV), and four by over 10%. On the same structures and one k-point, VASP differed from our DFT code by a mean 0.7% in both 173 reaction energies (0.01 eV) and 100 removal energies (0.03 eV). Lower structures can still have been missed. A rebuilt layer's shift of levels depends on the structure that its search ended in, which all the methods share. In 76 such layers a second search moved it by a mean 22% (0.24 eV) in r²SCAN+rVV10, and by up to 2 eV, with a change of sign. It moved 78 plain overlayers' shifts by a mean 4%, and seven of those by 0.05 to 0.5 eV.", "lowest_structure_in_r²SCAN+rVV10": "Back bonds broken in the cell, besides those of the atoms that were exchanged: 13 (1 of them to the starting surface's bridging OH, NHₓ or F). Added atoms that lie beneath a neighbour: 3. Atoms other than H, N, O, S and halogens that lie over 1.2 Å from the starting places that they best match: 4 Al (up to 6.7 Å; 4 lifted by over 1.5 Å, and at most 5.2). New bonds among the surface's own atoms: 3 Al–O. New bonds to the starting surface's terminal groups aren't counted, though those can take part.", "reaction_energies_eV (negative is downhill)": [{"reaction": "OH(surface) + HBr(g) → Br(surface) + H₂O(g)", "mean_from_the_starting_surface": {"r²SCAN+rVV10": 0.49, "RPBE": 0.14, "rev-vdW-DF2": 0.39, "HSE06": 0.35}, "methods_on_its_sign": "they agree", "mean_from_7_to_14_in_the_cell": {"r²SCAN+rVV10": 0.53, "RPBE": 0.15, "rev-vdW-DF2": 0.44, "HSE06": 0.39}}, {"reaction": "OH(surface) + 1/2 Br₂(g) → Br(surface) + 1/2 O₂(g) + 1/2 H₂(g)", "mean_from_the_starting_surface": {"r²SCAN+rVV10": 2.45, "RPBE": 2.03, "rev-vdW-DF2": 2.37, "HSE06": 2.43}, "methods_on_its_sign": "they agree"}], "taking_off_an_atom": {"about": "The energy to take one atom of the surface into the gas, alone or with ligands from within 5 Å. PET-MAD-S ranked up to 12 unlike atoms that have enough within that reach, mostly with only their own and the nearest others, and DFT relaxed what the easiest of those left behind. That had no further search, so each value is an upper bound on its reaction's energy in this cell. A lone atom was taken from a modified site. Bonds and moves are net changes, since a like atom can drop into the hole. Only these products were tried.", "from_this_surface": [{"leaves_as": "AlBr₃(g)", "its_unpaired_electrons_in_r²SCAN+rVV10": 0, "energy_eV": {"r²SCAN+rVV10": 1.23, "RPBE": -0.08, "rev-vdW-DF2": 1.08, "HSE06": 0.51}, "methods_on_the_sign": "they disagree, though the two with dispersion agree", "bonds_cut": {"Al–O": 1, "Al–Br": 2}, "net_bonds_gained_by_the_rest": {"Al–O": 1}, "its_ligands": "It had 3 of its 3 ligands, but by the net change it left 1 of those behind, and took 1 from other atoms.", "atoms_tried": 3, "largest_move_of_the_rest_Å": 1.93}]}, "the_modified_layer": {"about": "All in r²SCAN+rVV10, as means over each group. For the surface's own atoms, two numbers are the values before and after the modification. Bonds are judged by distance. A back bond joins two of the starting surface's atoms, other than H and terminal groups, and counts as broken once it's 25% longer or another atom has gone into it. ICOHP (more negative for a stronger covalent bond, and not a bond energy) and the bond order ICOBI come from our DFT code's own, still provisional projection, and compare only between bonds of the same elements. Bader's charges are left out where their basins are in doubt. Löwdin's depend on the projection, and show only trends.", "added_atoms": [{"atoms": "7 Br, bonded to 1 Al", "height_over_those_Å": 0.92, "Bader_charge_e": -0.78, "Löwdin_charge_e": -0.23, "Br–Al": {"length_Å": 2.268, "range_Å": [2.23, 2.29], "ICOHP_eV": -6.56, "ICOBI": 0.9}}, {"atoms": "4 Br, bonded to 2 Al", "height_over_those_Å": 1.47, "Bader_charge_e": -0.81, "Löwdin_charge_e": -0.11, "Br–Al": {"length_Å": 2.47, "range_Å": [2.34, 2.63], "ICOHP_eV": -4.44, "ICOBI": 0.57}}, {"atoms": "3 Br, bonded to 1 Al, with at least one of those over 0.6 Å above it", "height_over_those_Å": -1.17, "Bader_charge_e": -0.78, "Löwdin_charge_e": -0.22, "Br–Al": {"length_Å": 2.332, "range_Å": [2.31, 2.38], "ICOHP_eV": -5.71, "ICOBI": 0.74}}], "lowest_and_highest_added_atom_over_the_starting_top_Å": [-0.3, 5.36], "mean_distance_to_the_nearest_like_added_atom_Å": {"Br": 3.68}, "the_surface's_atoms": [{"atoms": "6 Al, bonded to 1 Br of the added atoms", "rise_Å": -0.19, "Bader_charge_e": [2.6, 2.56], "change_of_Löwdin_charge_e": -0.05, "back_bonds_an_atom": {"before": 6.0, "kept": 4.0, "lost_in_the_exchange": 2.0}, "kept_back_bonds": {"to": "O", "length_Å": [1.887, 1.836], "ICOHP_eV": [-4.85, -5.15], "ICOBI": [0.403, 0.469]}}, {"atoms": "1 lifted Al, bonded to 2 Br of the added atoms", "rise_Å": 2.44, "Bader_charge_e": [2.6, 2.5], "change_of_Löwdin_charge_e": -0.25, "back_bonds_an_atom": {"before": 6.0, "kept": 1.0, "broken": 3.0, "lost_in_the_exchange": 2.0, "new": {"O": 1.0}}, "kept_back_bonds": {"to": "O", "length_Å": [1.827, 1.819], "ICOHP_eV": [-5.49, -5.12], "ICOBI": [0.445, 0.489]}}, {"atoms": "2 lifted Al, bonded to 3 Br of the added atoms", "rise_Å": 3.9, "Bader_charge_e": [2.6, 2.44], "change_of_Löwdin_charge_e": -0.44, "back_bonds_an_atom": {"before": 6.0, "kept": 0.0, "broken": 3.0, "lost_in_the_exchange": 3.0, "new": {"O": 1.0}}}, {"atoms": "1 lifted Al, bonded to 4 Br of the added atoms", "rise_Å": 3.83, "Bader_charge_e": [2.6, 2.38], "change_of_Löwdin_charge_e": -0.63, "back_bonds_an_atom": {"before": 6.0, "kept": 0.0, "broken": 3.0, "lost_in_the_exchange": 3.0}}], "broken_back_bonds_in_the_cell": 13}, "levels_eV": {"about": "The edges are the highest filled and lowest empty levels on the mesh, from the vacuum over the top face. The whole slab's are often states of its untreated back, so the upper half's take only levels with a third or more of their weight above about the starting slab's middle, and can jump by 1 eV or more as a level crosses that share. They are a thin slab's, which may be surface states, and aren't the bulk's ionisation energy or electron affinity.", "edges": {"r²SCAN+rVV10": {"before": {"whole_slab": [-5.57, -0.57], "upper_half": [-5.71, -0.57]}, "after": {"whole_slab": [-7.28, -3.14], "upper_half": [-7.28, -2.54]}}, "HSE06": {"before": {"whole_slab": [-6.32, -0.63], "upper_half": [-6.5, -0.63]}, "after": {"whole_slab": [-7.8, -3.12], "upper_half": [-7.8, -2.41]}}}, "rise_of_the_vacuum_level_over_the_held_atoms'_potential": {"r²SCAN+rVV10": 3.03, "RPBE": 2.93, "rev-vdW-DF2": 2.87, "HSE06": 3.08}}, "other_structures": {"others_that_r²SCAN+rVV10_relaxed_to_within_0.01_to_0.2_eV_a_cell": 0, "some_with_other_sites_or_bonds (which needn't be the next lowest)": [{"r²SCAN+rVV10_energy_above_this_one_eV_a_cell": 1.04, "added_atoms": "8 Br bonded to 1 Al; 3 Br bonded to 2 Al; 2 Br bonded to 1 Al, with at least one of those over 0.6 Å above it; 1 Br bonded to 2 Al, with at least one of those over 0.6 Å above it. Broken bonds of the surface's own: 10. New ones: 5."}]}, "structure": {"about": "Relaxed in r²SCAN+rVV10, in Cartesian Å, and without its 70 deepest atoms.", "cell": [[12.576, 0.0, 0.0], [-6.288, 10.891, 0.0], [0.0, 0.0, 27.0]], "added": ["Br 1.61 5.09 14.84", "Br 2.52 2.01 12.70", "Br -0.96 3.13 12.70", "Br -1.03 6.85 12.65", "Br 2.04 9.95 11.82", "Br 8.47 4.79 11.51", "Br 4.63 5.12 11.37", "Br 5.79 1.51 11.33", "Br -1.15 9.03 9.61", "Br 2.25 7.46 9.49", "Br -1.00 5.00 9.40", "Br 10.33 1.43 9.19", "Br 6.08 8.22 9.18", "Br 2.41 1.17 9.18"], "others": ["Al 1.37 3.91 12.95", "H 0.92 5.79 11.63", "Al -1.83 5.04 11.56", "O 1.50 5.00 11.50", "Al 0.49 10.61 10.29", "Al 2.70 5.31 10.17", "H 7.85 3.30 9.52", "H 5.77 5.19 9.48", "H 5.17 2.42 9.48", "H 8.98 5.94 9.41", "O 7.37 0.07 8.66", "O 7.62 2.95 8.65", "O 6.24 5.14 8.64", "O 4.99 2.86 8.63", "O 2.57 4.49 8.63", "O 8.80 6.42 8.60", "Al 8.15 1.51 7.79", "Al 3.49 3.11 7.77", "Al 7.16 6.32 7.75", "Al 6.27 3.63 7.52", "H -1.27 8.31 7.46", "H 1.53 7.83 7.44", "Al 0.81 10.04 7.15", "Al -2.79 6.58 7.11", "Al 1.85 5.16 7.07", "Al 10.88 2.03 6.97", "Al 5.35 8.41 6.96", "Al 2.62 0.44 6.96", "O 1.14 8.31 6.67", "O -1.50 7.77 6.66", "O 6.71 2.01 6.54", "O 4.66 4.07 6.53", "O 7.46 4.81 6.52", "O 0.29 5.70 6.49", "O 9.20 2.50 6.49", "O 5.78 6.72 6.47", "O 3.86 1.67 6.47", "O -0.53 3.18 6.45", "O 3.76 8.81 6.44", "O -3.24 9.75 6.43", "O 8.40 0.15 6.43", "O 8.24 7.20 6.43", "O 2.21 3.52 6.42", "O -2.36 5.09 6.42", "O -0.71 10.37 6.41", "O 3.00 6.31 6.40", "O 11.13 0.45 6.34", "O 6.60 9.40 6.33", "O 1.12 1.00 6.33", "Al 4.50 5.66 5.62", "Al 5.40 1.09 5.62", "Al 8.95 4.13 5.60", "Al 0.01 7.21 5.55", "Al 3.59 10.38 5.54", "Al -4.50 8.82 5.54", "Al 0.89 2.57 5.53"]}, "run_times": ["r²SCAN+rVV10 relaxation of the starting surface in our DFT code, with other functionals' single points (154 atoms): 401 s on 16 vCPUs (AMD EPYC).", "r²SCAN+rVV10 relaxations of a gas in our DFT code, with other functionals' single points, 6 runs (2 to 4 atoms): 29 to 800 s each on 8 vCPUs (AMD EPYC).", "relaxations with the treatment undone, on the learned potential PET-MAD-S (1.6): 312 s on 16 vCPUs (AMD EPYC).", "HSE06 single points in our DFT code, from r²SCAN+rVV10's states, 2 runs (140 to 154 atoms): 37 to 61 s each on one H100.", "basin hopping on the learned potentials PET-MAD-XS and PET-MAD-S (1.6), 2 runs (140 atoms): 7,045 to 10,544 s each on 16 vCPUs (AMD EPYC, Intel Xeon).", "basin hopping on the learned potentials PET-MAD-XS and PET-MAD-S (1.6) (140 atoms): 10,059 s on 32 vCPUs (AMD EPYC).", "random changes to structures, with no calculation: 6 s on 4 vCPUs (AMD EPYC).", "relaxations with a learned potential, and not DFT, 3 runs (140 atoms): 3 to 20 s each on one shared H100.", "r²SCAN+rVV10 relaxations of a coverage's candidates in our DFT code, with other functionals' single points, 2 runs (140 atoms): 584 to 4,758 s each on 16 vCPUs (Intel Xeon, Intel Xeon 6975P-C).", "r²SCAN+rVV10 relaxations of the surfaces that products leave behind, in our DFT code, with other functionals' single points, 2 runs (136 atoms): 470 to 869 s each on 16 vCPUs (AMD EPYC, Intel Xeon 6975P-C)."]}